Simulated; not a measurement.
{"subject": "a clean grain boundary", "material": "Ag (fcc)", "boundary": "Σ37 (610)[001] symmetric tilt boundary", "method": "Plane-wave PAW DFT in our DFT code, at 0 K, without vibrations or spin–orbit coupling. The cell is a periodic bicrystal of 78 atoms, with two equivalent boundaries about 13 Å apart. r²SCAN relaxed its atoms (to 0.01 eV/Å, from a shaken start in place of the program's test for saddles) and its third vector, with the other two held at r²SCAN's bulk lattice. The boundary's energy is the bicrystal's excess over the perfect crystal, on the same k-points in the plane. The work of separation is the energy to part one boundary into two faces in the same repeat, so it has no plastic work and no larger reconstruction. The faces are as the cut leaves them, and may keep part of the boundary. r²SCAN relaxed the faces on a coarser mesh, and their energy is on the bicrystal's. The values in PBEsol and RPBE are single points on r²SCAN's structures, scaled evenly to each method's own bulk volume. The bicrystal's mesh has 66 k-points, a Gaussian smearing of 0.15 eV is extrapolated to none, and the smooth cutoff's middle is 450 eV in r²SCAN, 450 eV in PBEsol and 450 eV in RPBE. The search for lower electronic states was on for these energies.", "search": "Potentials only proposed the structures. 2,499 trials, many with annealing, varied the grains' slide and the boundary's number of atoms, in repeats of up to 2 coincidence cells. Most ran on the learned potential NEP89, and the learned potential PET-MAD ranked the best. The first two searches, which were independent, ended on the same energy. r²SCAN relaxed 7 candidates, and this is the lowest that ended soundly, or the simplest within 0.003 J/m² plus 0.7% of it. The cut is the weakest that the potential found among 70 flat and wavy ones.", "lab_check": "This sort missed its lab check, of clean boundaries in metals. The median of three of our higher-energy boundaries stood for a polycrystal. The energies were measured hot, and ours are at 0 K. Works of separation are unchecked.", "our_tests": "These are of samples from all our crystals. Of 62 boundaries searched again, about three times as long and from other seeds, 4 fell by 3 to 5% in energy and no other by over 1%. In 30, grains 1.7 times as thick changed the energy by 1.3% on average (at most 6.5%), and the excess volume by 0.03 Å (10% of its mean). Relaxing 13 again, with no symmetry and the program's own tolerances and test for saddles, left 12 within 0.5%, while one grain of the other transformed. On six, VASP's r²SCAN was within 3% of our DFT code's in the work of separation, and in the energy within 4%, or 0.003 J/m² for a twin of 0.02.", "geometry": {"relation": "The upper grain is the lower one turned by 180° about the boundary's normal.", "disorientation_deg": 18.9, "lower_grain's_directions": {"x": "[001]", "y": "[1-60]"}, "r²SCAN_lattice_constants_A": [4.105, 4.105, 4.105], "in_series": ["symmetric tilt about [001], at 18.9° (the tilt angle, which is 0° on (100))"]}, "boundary_energy_J_m2": {"r²SCAN": 0.528, "PBEsol": 0.631, "RPBE": 0.418}, "work_of_separation_J_m2": {"r²SCAN": 1.59, "PBEsol": 1.73, "RPBE": 0.9}, "agreement": "The methods agree on the sign of the boundary's energy, and span 40% of r²SCAN's value. The methods agree on the sign of the work of separation, and span 52% of r²SCAN's value.", "r²SCAN_plain_faces": {"about": "r²SCAN relaxed the perfect crystal's slab, 14 Å thick or more and in its smallest repeat, at the flat cut on this plane that the potential found weakest. Where the grains' planes differ, it's the mean of their two slabs. The work to those faces is the work of that cleaving less the boundary's energy.", "work_of_cleaving_the_perfect_crystal_J_m2": 2.13, "work_of_separation_to_those_faces_J_m2": 1.6}, "r²SCAN_form": {"about": "A bond joins atoms within 3.5 Å. An atom is disturbed if its nearest shells, of twelve or more atoms, lie, as a root mean square, over a tenth of the shortest bond from their places in either grain. A hole's radius is the distance from its middle to the nearest nucleus. Counts are for one boundary.", "excess_volume_A3_per_A2": 0.26, "repeat_in_coincidence_cells": 1, "repeat's_area_A2": 51.3, "the_boundary's_plane_is": "a mirror", "disturbed_atoms_per_nm2": 25.4, "net_bonds_missing_per_nm2": 5.9, "bonds_cut_in_separation_per_nm2": 44.9, "shortest_distances_A": {"bicrystal": {"Ag–Ag": 2.68}, "bulk": {"Ag–Ag": 2.9}}, "roomiest_hole's_radius_A": {"bicrystal": 2.34, "bulk": 2.05}}, "r²SCAN_sites": {"about": "The 12 most disturbed of the boundary's unlike sites, and then the bulk's.", "columns": ["element", "height_over_the_boundary_A", "in_each_repeat", "bonds", "shortest_bond_A", "mean_bond_A", "voronoi_volume_A3", "bader_charge_e"], "rows": [["Ag", 0.0, 1, 14, 2.93, 3.21, 22.1, 0.05], ["Ag", 1.34, 2, 10, 2.68, 2.86, 18.1, -0.03], ["Ag", 0.0, 1, 10, 2.73, 2.77, 16.2, -0.04], ["Ag", 0.0, 1, 12, 2.93, 3.01, 19.3, 0.0], ["Ag", 1.76, 2, 11, 2.73, 2.87, 17.7, 0.01], ["Ag", 0.0, 1, 12, 2.84, 2.88, 17.0, 0.0], ["Ag", 0.0, 1, 12, 2.84, 2.93, 17.7, 0.0], ["Ag", 2.63, 2, 12, 2.7, 2.98, 18.2, -0.01], ["Ag", 3.2, 2, 12, 2.79, 2.94, 17.6, 0.0], ["Ag", 2.18, 2, 12, 2.77, 2.97, 18.2, 0.0], ["Ag", 2.09, 2, 12, 2.83, 2.93, 17.6, 0.0], ["Ag", 2.01, 2, 12, 2.75, 2.9, 17.1, 0.0], ["Ag", "bulk", null, 12, 2.9, 2.9, 17.3, 0.0]]}, "r²SCAN_other_forms": [{"repeat_in_coincidence_cells": 2, "boundary_energy_J_m2": 0.537, "excess_volume_A3_per_A2": 0.23}, {"repeat_in_coincidence_cells": 2, "boundary_energy_J_m2": 0.548, "excess_volume_A3_per_A2": 0.3}], "r²SCAN_structure": {"about": "The relaxed bicrystal, in Cartesian Å. One boundary lies at z = 13.42, and the other at about 0.", "cell": [[4.105, 0.0, 0.0], [2.053, 12.485, 0.0], [0.0, 0.0, 26.845]], "atoms": ["Ag 3.08 10.32 0.00", "Ag 5.13 12.41 0.00", "Ag 1.03 2.07 0.00", "Ag 3.08 4.13 0.00", "Ag 1.03 6.14 0.00", "Ag 5.13 8.56 1.34", "Ag 3.08 6.47 1.76", "Ag 1.03 4.26 2.01", "Ag 3.08 2.22 2.09", "Ag 1.03 0.25 2.18", "Ag 5.13 10.93 2.63", "Ag 3.08 8.91 3.20", "Ag 5.13 6.75 3.63", "Ag 3.08 4.62 3.96", "Ag 1.03 2.57 4.21", "Ag 3.08 0.65 4.45", "Ag 3.08 11.23 4.75", "Ag 5.13 9.20 5.14", "Ag 3.08 7.11 5.55", "Ag 1.03 5.00 5.92", "Ag 3.08 2.95 6.27", "Ag 1.03 0.97 6.58", "Ag 5.13 11.51 6.85", "Ag 3.08 9.54 7.15", "Ag 5.13 7.48 7.50", "Ag 3.08 5.38 7.88", "Ag 1.03 3.28 8.29", "Ag 3.08 1.26 8.67", "Ag 3.08 11.83 8.97", "Ag 5.13 9.91 9.21", "Ag 3.08 7.86 9.47", "Ag 1.03 5.74 9.79", "Ag 3.08 3.58 10.23", "Ag 1.03 1.55 10.80", "Ag 5.13 12.23 11.24", "Ag 3.08 10.27 11.33", "Ag 5.13 8.22 11.41", "Ag 3.08 6.01 11.66", "Ag 1.03 3.93 12.08", "Ag 3.08 2.16 13.42", "Ag 1.03 0.08 13.42", "Ag 5.13 10.41 13.42", "Ag 3.08 8.35 13.42", "Ag 5.13 6.34 13.42", "Ag 1.03 3.93 14.76", "Ag 3.08 6.01 15.19", "Ag 5.13 8.22 15.43", "Ag 3.08 10.27 15.51", "Ag 5.13 12.23 15.61", "Ag 1.03 1.55 16.05", "Ag 3.08 3.58 16.62", "Ag 1.03 5.74 17.06", "Ag 3.08 7.86 17.38", "Ag 5.13 9.91 17.64", "Ag 3.08 11.83 17.87", "Ag 3.08 1.26 18.18", "Ag 1.03 3.28 18.56", "Ag 3.08 5.38 18.97", "Ag 5.13 7.48 19.35", "Ag 3.08 9.54 19.70", "Ag 5.13 11.51 20.00", "Ag 1.03 0.97 20.27", "Ag 3.08 2.95 20.57", "Ag 1.03 5.00 20.92", "Ag 3.08 7.11 21.30", "Ag 5.13 9.20 21.71", "Ag 3.08 11.23 22.09", "Ag 3.08 0.65 22.39", "Ag 1.03 2.57 22.63", "Ag 3.08 4.62 22.89", "Ag 5.13 6.75 23.21", "Ag 3.08 8.91 23.65", "Ag 5.13 10.93 24.22", "Ag 1.03 0.25 24.66", "Ag 3.08 2.22 24.76", "Ag 1.03 4.26 24.83", "Ag 3.08 6.47 25.08", "Ag 5.13 8.56 25.51"]}, "run_times": ["search for the boundary's low forms, on the learned potential NEP89 (in LAMMPS) and the learned potential PET-MAD, 2 runs: 753 to 820 s each on 16 vCPUs (AMD EPYC).", "r²SCAN relaxation of the bulk, in our DFT code (1 atoms): 17 s on 16 vCPUs (AMD EPYC).", "r²SCAN relaxation of one form of the boundary, with single points of it and of the perfect crystal, in our DFT code, 2 runs (150 to 158 atoms): 721 to 875 s each on 32 vCPUs (AMD EPYC 9755, Intel Xeon).", "r²SCAN relaxation of one form of the boundary, with single points of it and of the perfect crystal, in our DFT code, 3 runs (72 to 78 atoms): 202 to 541 s each on 16 vCPUs (AMD EPYC, Intel Xeon).", "r²SCAN relaxation of one form of the boundary, with single points of it and of the perfect crystal, in our DFT code, 2 runs (158 to 160 atoms): 29 to 35 s each on one H100.", "r²SCAN single points of the bicrystal and the perfect crystal, in our DFT code (78 atoms): 822 s on 16 vCPUs (AMD EPYC).", "search for the weakest cut, on the learned potential PET-MAD (78 atoms): 65 s on 16 vCPUs (AMD EPYC).", "r²SCAN relaxation and single point of the cleaved cell, in our DFT code (78 atoms): 1,513 s on 16 vCPUs (Intel Xeon).", "PBEsol relaxation of the bulk, in our DFT code (1 atoms): 20 s on 16 vCPUs (AMD EPYC).", "PBEsol single points of the bicrystal and the perfect crystal, in our DFT code (78 atoms): 24 s on one H100.", "PBEsol single point of the cleaved cell, in our DFT code (78 atoms): 25 s on one H100.", "RPBE relaxation of the bulk, in our DFT code (1 atoms): 13 s on 16 vCPUs (AMD EPYC).", "RPBE single points of the bicrystal and the perfect crystal, in our DFT code (78 atoms): 24 s on one H100.", "RPBE single point of the cleaved cell, in our DFT code (78 atoms): 25 s on one H100.", "r²SCAN single points of the bicrystal and the perfect crystal, in our DFT code, 2 runs (158 to 160 atoms): 66 to 68 s each on one H100.", "search for the perfect crystal's weakest flat cut, on the learned potential PET-MAD (42 atoms): 21 s on 8 vCPUs (AMD EPYC).", "r²SCAN relaxation and single point of the cleaved cell, in our DFT code (42 atoms): 22 s on one H100."]}